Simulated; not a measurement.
{"formula": "MnFe4B2P", "space_group": "I4/mcm", "property": "surface energy and work function", "of": {"face": "(1 1 0)", "terminations": ["half a plane of Fe, with Mn2P2 at 0.64 Å beneath it as cut", "half a plane of Fe, with B at 0.40 Å beneath it as cut"]}, "method": {"name": "r²SCAN on a slab", "program": "dft", "known_error": "In our r²SCAN tests on four faces of Fe and Ni, work functions were 0.25 to 1.0 eV too low, and Fe's mean surface energy matched measurement; other magnets' are untested."}, "notes": ["The slab was started in the crystal's magnetic order, and no other was tried at the face.", "The surface stress is rough: in our test on one face of a metal, it went from 0.8 to 1.9 N/m with the mesh and the thickness.", "The moments are sizes, for each element's outermost atoms, however deep those lie. Each is within a sphere whose radius is about 0.4 of its atom's shortest bond, so a change in that bond at the face changes the value by that alone.", "The cut leaves half of one plane on each side, and a face that ends in a whole plane can have very different values.", "The cut breaks 32.5 Fe–Fe (2.58 to 2.91 Å), 15.0 Fe–P (2.34 Å), 15.0 Mn–Fe (2.51 Å), 12.5 Fe–B (2.15 to 2.21 Å) and 10.0 Mn–B (2.21 Å) bonds per nm², for the two new faces together.", "The slab's two sides differ, so its energy and stress are their means, and any pair of numbers is in the order of the terminations.", "The slab is bare and stoichiometric. A learned potential (PET-OMat) chose its cut and starting positions, from which r²SCAN relaxed it, with its middle held. A reconstruction may have been missed, and no other thickness was tried.", "The remaining notes are on the crystal's structure and ground state.", "r²SCAN puts the magnetic metals Cr, Fe and Co too low in energy beside many of their compounds, so one that has been made can seem unstable, most of all where that element is among its competing phases.", "r²SCAN can give a metal moments that are too large, or that the real one lacks, and can choose the wrong order."], "structure": {"cell": {"a": 5.515, "c": 10.255}, "sites": [["Mn", "4c", 0, 0, 0], ["Fe", "16l", 0.1686, 0.6686, 0.1407], ["B", "8h", 0.3829, 0.8829, 0], ["P", "4a", 0, 0, 0.25]], "relaxed_in": "r²SCAN", "starting_structure": "a calculated one from the Materials Project", "slab": {"atoms": 96, "thickness_A": 11.7, "surface_cell": {"a": 7.8, "b": 10.25, "gamma": 90.0}}}, "values": {"mean_surface_energy_J_per_m2": 2.28, "work_function_eV": [4.24, 4.54], "mean_tensile_surface_stress_averaged_over_directions_N_per_m": 3.3, "outer_atoms_move_out_from_slab_middle_A": [{"Fe": -0.29}, {"Fe": -0.35}], "moment_within_spheres_of_topmost_atoms_μB": [{"Fe": 2.27, "Mn": 3.46}, {"Fe": 2.96, "Mn": 2.67}], "their_moment_within_spheres_in_the_crystal_μB": [{"Fe": 2.19, "Mn": 2.69}, {"Fe": 2.19, "Mn": 2.69}]}, "ground_state": {"method": "r²SCAN", "program": "dft", "energy_above_hull_meV_per_atom": 38, "magnetic_order": "ferromagnetic"}, "notes_on_the_results": {"notes": ["Another cut of this face gives 2.27 J/m², as the mean of its two sides."]}, "run_times": {"this_property": ["The learned potential PET-OMat, first guess at the structure, which DFT may not use (16 atoms): 12 s on 4 vCPUs (AMD EPYC).", "The learned potential PET-OMat, screening and relaxations of candidate slabs, 3 runs (at most 96 atoms): from 85 s (1 face) to 2.5 min (13 faces) on 16 vCPUs, summing to 5.4 min.", "r²SCAN relaxation in a fixed cell, 6 runs (spin-polarised, cell with vacuum): from 39 s (32 atoms, 49 k-points, 6 steps) to 9.6 min (96 atoms, 28 k-points, 8 steps) on 16 vCPUs (AMD EPYC), summing to 22 min.", "r²SCAN single point, 11 runs (spin-polarised): from 62 s (32 atoms, 100 k-points, cell with vacuum) to 8.2 min (96 atoms, 50 k-points, cell with vacuum) on 16 vCPUs, summing to 32 min.", "Together these used 16 vCPU-hours.", "These runs were for 6 cuts of its faces together."]}}